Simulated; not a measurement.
{"formula": "BaMg3Zn", "space_group": "P6_3/mmc", "property": "electric field gradients and quadrupole couplings", "method": {"name": "r²SCAN", "program": "dft", "known_error": "In our tests on 74 crystals, 83 quadrupole couplings of various elements lay typically 10% from the measured ones, and within 25% four times in five, though small ones can be far off."}, "caution": "Some of these results are doubtful; see the notes after them.", "structure": {"cell": {"a": 7.229, "c": 6.143}, "sites": [["Ba", "2c", "1/3", "2/3", 0.25], ["Mg", "6h", 0.8194, 0.6388, 0.25], ["Zn", "2a", 0, 0, 0]], "relaxed_in": "r²SCAN", "starting_structure": "a calculated one from the Alexandria database"}, "values": {"sites": null}, "ground_state": {"method": "r²SCAN", "program": "dft", "energy_above_hull_meV_per_atom": 102, "magnetic_order": "none"}, "notes_on_the_results": {"notes": ["The gradients are for atoms at rest. Vzz is the tensor's principal value of largest size, in 10²¹ V/m², and η its asymmetry. C_Q is the size of eQVzz/h, for ⁶⁷Zn, which has spin 5/2 and Q = +122 mb (Stone, IAEA, INDC(NDS)-0833, 2021). None is given as a value, since a gradient at Zn didn't settle.", "The gradient at Zn didn't settle, since its Vzz of about +1.26 changes by 0.45 on a coarser mesh of k-points.", "Vzz at other sites: Ba +0.53, Mg −1.06.", "At another element's site that isn't called unsure, a coarser mesh of k-points may change the gradient by up to a quarter, or by 0.04 × 10²¹ V/m² where it is small."]}, "run_times": {"this_property": ["r²SCAN single point with electric field gradients, 2 runs (10 atoms): 12 s (891 k-points) and 13 s (2,016 k-points) on 16 vCPUs (Intel Xeon)."]}}